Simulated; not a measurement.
{"formula": "CaAgAuAl2", "space_group": "Imm2", "property": "orbital make-up of the electronic states", "method": {"name": "r²SCAN, with Löwdin's projections of the states", "program": "our DFT code", "known_error": "In our tests on 61 crystals, our DFT code and VASP agreed within 0.05 eV on a centre and 1 point on a share nine times in ten, but another choice of orbitals often changes a share by 10 to 60% of itself, and typically moves a centre by 0.1 eV, or by 0.3 for an early metal's d and 0.7 for a metal's p."}, "notes": ["Our DFT code projects the states on free atoms' orbitals, made orthogonal by Löwdin's method, and our own script averages over energy, so counts and shares are approximate.", "A shell's centre is the mean energy of the middle 80% of its filled states, over all its element's atoms, and its marks are the means around their 10% and 90% points. Its count includes its share of the bonds, so a formally empty shell has one too.", "Energies are from the Fermi level, and states are counted down to −12 eV, or −17 for Al 3p. A shell may have gaps between its marks, so its centre is a mean and needn't be a level. Weight in a distant band can pull a mark far out, and the centre too.", "Densities of states are of both spins, and are converged to about 5%, except beside narrow peaks and in dips. Those at the Fermi level are averaged over about 0.1 eV, so beside a steep edge they take in its tail.", "The rest of the states lies in shells that aren't named, such as most elements' outer s, or in no orbital, as between the atoms. Most metals' empty p shells aren't projected on, so their neighbours' counts and shares take in part of that weight.", "The empty d shell of Ca is projected on for the shares, and not for the counts.", "The d shell of Ca is wide enough to take in part of the neighbours' states, so its weight at the Fermi level can be too high.", "These states are calculated without spin–orbit coupling, which would split Au 5d."], "values": {"filled_shells": {"Ag 4d": {"electrons_per_atom": 9.8, "centre_eV": -5.4, "lower_mark_eV": -6.3, "upper_mark_eV": -4.0}, "Au 5d": {"electrons_per_atom": 9.7, "centre_eV": -5.2, "lower_mark_eV": -6.2, "upper_mark_eV": -4.1}, "Al 3p": {"electrons_per_atom": 2.6, "centre_eV": -2.95, "lower_mark_eV": -6.6, "upper_mark_eV": -0.4}}, "states_at_the_fermi_level_per_eV_per_atom": 0.45, "mean_states_per_eV_per_atom_in_ranges_from_the_fermi_level": {"−1.5 to 0 eV": 0.39, "−0.3 to 0 eV": 0.48, "0 to 0.3 eV": 0.44, "0 to 1.5 eV": 0.36}, "shares_at_the_fermi_level_percent": {"Al 3p": 47, "Ca 3d": 21, "Au 5d": 4, "Ag 4d": 3, "the rest": 26}, "states_at_the_fermi_level_per_eV_per_atom_of_its_element": {"Ca 3d": 0.46, "Ag 4d": 0.07, "Au 5d": 0.084, "Al 3p": 0.53}}, "structure": {"cell": {"a": 4.036, "b": 4.329, "c": 11.739}, "sites": [["Ca", "2a", 0, 0, 0], ["Ag", "2b", 0, 0.5, 0.2498], ["Au", "2a", 0, 0, 0.4046], ["Al", "2a", 0, 0, 0.6168], ["Al", "2b", 0, 0.5, 0.7585]], "relaxed_in": "r²SCAN", "starting_structure": "a calculated one from the Alexandria database"}, "ground_state": {"method": "r²SCAN", "program": "our DFT code", "energy_above_hull_meV_per_atom": 99, "magnetic_order": "none"}, "notes_on_the_results": {"notes": ["Within 1.5 eV of the Fermi level the density of states, per eV and atom and averaged over about 0.1 eV, is highest (0.49) at −0.15 eV. Within 1.5 eV of the Fermi level it is lowest (0.25) at the upper end of that range."]}, "run_times": {"this_property": ["Our DFT code, r²SCAN single point with density of states, 2 runs (5 atoms, 9×9×9 k-mesh, 17×17×17 k-mesh for the density of states): 21 to 24 s each on 16 vCPUs (AMD EPYC).", "Of these, the runs added for the analysis of the shells (methods run: r²SCAN) used 6.4 vCPU-minutes.", "Of these, the runs added for the analysis of the Fermi level (methods run: r²SCAN) used 5.6 vCPU-minutes.", "A calculation may also rest on runs that weren't added for it."]}}